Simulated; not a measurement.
{"formula": "CsCO", "space_group": "I4/mmm", "property": "orbital make-up of the electronic states", "method": {"name": "r²SCAN, with Löwdin's projections of the states", "program": "our DFT code", "known_error": "In our tests on 61 crystals, our DFT code and VASP agreed within 0.05 eV on a centre and 1 point on a share nine times in ten, but another choice of orbitals often changes a share by 10 to 60% of itself, and typically moves a centre by 0.1 eV, or by 0.3 for an early metal's d and 0.7 for a metal's p."}, "notes": ["Our DFT code projects the states on free atoms' orbitals, made orthogonal by Löwdin's method, and our own script averages over energy, so counts and shares are approximate.", "A shell's centre is the mean energy of the middle 80% of its filled states, over all its element's atoms, and its marks are the means around their 10% and 90% points. Its count includes its share of the bonds, so a formally empty shell has one too.", "What a shell has below the lowest energy that is counted, as in the 2s bands of N, O and F, is left out, so its count can be short.", "Energies are from the valence-band top, and states are counted down to −12 eV, or −17 for Cs 5p. A shell may have gaps between its marks, so its centre is a mean and needn't be a level. Weight in a distant band can pull a mark far out, and the centre too.", "The shares of the highest filled and the lowest empty state are means over any states that are degenerate with them. Those within 0.3 eV can differ, since a flatter band nearby can outweigh that state.", "The empty d shell of Cs isn't projected on, so the other atoms' shares take in part of that weight.", "These states are calculated without spin–orbit coupling, which would split Cs 5p.", "The remaining notes are on the crystal's structure and ground state.", "The gap in r²SCAN is typically 20 to 30% too narrow, by our tests."], "caution": "Some of these results are doubtful; see the notes after them.", "values": {"filled_shells": {"Cs 5p": {"electrons_per_atom": 5.9, "centre_eV": -8.75, "lower_mark_eV": -9.4, "upper_mark_eV": -7.4}, "C 2p": {"electrons_per_atom": 2.5, "centre_eV": -3.69, "lower_mark_eV": -7.1, "upper_mark_eV": -0.1}, "O 2p": {"electrons_per_atom": 4.9, "centre_eV": -4.6, "lower_mark_eV": -8.0, "upper_mark_eV": -0.2}}, "shares_within_0.3_eV_of_the_valence_band_top_percent": {"O 2p": 51, "C 2p": 45, "the rest": 4}, "shares_within_0.3_eV_of_the_conduction_band_bottom_percent": {"C 2p": 1, "the rest": 99}, "shares_of_the_highest_filled_state_percent": {"O 2p": 50, "C 2p": 47, "the rest": 3}, "shares_of_the_lowest_empty_state_percent": {"C 2p": 2, "the rest": 98}}, "structure": {"cell": {"a": 4.371, "c": 13.509}, "sites": [["Cs", "4e", 0, 0, 0.1383], ["C", "4e", 0, 0, 0.4543], ["O", "4e", 0, 0, 0.3586]], "relaxed_in": "r²SCAN", "starting_structure": "a calculated one from the Materials Cloud three-dimensional crystals database, as copied in the data set Massive Atomic Diversity"}, "ground_state": {"method": "r²SCAN", "program": "our DFT code", "energy_above_hull_meV_per_atom": 338, "magnetic_order": "none"}, "notes_on_the_results": {"notes": ["The highest energy at which Cs 5p holds most of the states is −8.24 eV, and the next band begins 0.55 eV above that.", "The rest of the states lies in shells that aren't named, such as most elements' outer s, or in no orbital, as between the atoms. At the conduction-band bottom it is so large that the named shells are a poor description. Most metals' empty p shells aren't projected on, so their neighbours' counts and shares take in part of that weight."]}, "run_times": {"this_property": ["Our DFT code, r²SCAN single point with density of states (6 atoms, 6×6×6 k-mesh, 13×13×13 k-mesh for the density of states): 17 s on 4 vCPUs (AMD EPYC)."]}}